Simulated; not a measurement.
{"formula": "Rb2NbF6", "space_group": "P-3m1", "property": "effective masses", "method": {"name": "r²SCAN without spin–orbit coupling or phonons, as the bare bands' conductivity masses, averaged over each edge's carriers at 300 K", "program": "The DFT code and BoltzTraP2 26.3.1", "known_error": "We have no test on magnets or on bands as narrow as its electrons' and holes', whose masses depend strongly on the functional, and whose real carriers often hop as small polarons."}, "notes": ["A carrier's mass is the harmonic mean over directions.", "The distance to the next band is the least at one k-point, among the states within 0.1 eV of the edge.", "The moments are held in their order, which a real crystal may have lost at 300 K. Another order, even of nearly the same energy, can halve or double a heavy mass.", "Values are capped at 50 mₑ. A heavier mass is only rough, and the interpolation's noise can make it far too light.", "The remaining notes are on the crystal's structure and ground state.", "r²SCAN can choose the wrong magnetic order, or give one to a crystal that really has none."], "caution": "Some of these results are doubtful; see the notes after them.", "values": {"electron_mass_mₑ": 36, "electron_masses_by_direction_mₑ": {"in the ab plane": 24, "along c": "over 50"}, "electron_density_of_states_mass_mₑ": 27, "effective_density_of_conduction_states_at_300_K_per_cm3": 3.5e+21, "distance_to_the_next_conduction_band_of_its_spin_eV": 0.0, "hole_mass_mₑ": "over 50", "hole_masses_by_direction_mₑ": {"in the ab plane": 44, "along c": "over 50"}, "hole_density_of_states_mass_mₑ": 25, "effective_density_of_valence_states_at_300_K_per_cm3": 3.1e+21, "distance_to_the_next_valence_band_of_its_spin_eV": "over 3"}, "structure": {"cell": {"a": 6.148, "c": 4.616}, "sites": [["Rb", "2d", "1/3", "2/3", 0.297], ["Nb", "1a", 0, 0, 0], ["F", "6i", 0.1605, 0.8395, 0.7807]], "relaxed_in": "r²SCAN", "starting_structure": "a measured one from the Crystallography Open Database"}, "ground_state": {"method": "r²SCAN", "program": "dft", "energy_above_hull_meV_per_atom": 0, "magnetic_order": "antiferromagnetic"}, "notes_on_the_results": {"notes": ["Electrons: 23.9 mₑ in the ab plane and 59000 along c, with a harmonic mean of 35.8. Their density-of-states mass, with all bands and valleys, is 26.9 mₑ. Two bands of one spin meet at the edge.", "Holes: 43.6 mₑ in the ab plane and 3000 along c, with a harmonic mean of 65. Their density-of-states mass, with all bands and valleys, is 24.8 mₑ. At the edge's own wavevector, the next band of its spin lies 5.44 eV lower. Among the states within 0.1 eV of the edge, that vertical distance falls to about 5.33 eV.", "The gap of these bands, 0.89 eV, is well under HSE06's, 2.40, so their edges may be other states than the real ones, or have other shapes.", "The magnetic cell is twice as large as the crystal's primitive cell. That folds the bands, so the next band can be the same one, brought from another wavevector.", "The remaining notes are on the crystal's structure and ground state.", "Learned potentials relaxed some other structures of this formula and put them higher, and DFT didn't calculate them, so one may still be lower.", "Without a U, the gap in r²SCAN of a compound with moments on an open d shell can be several times too narrow."]}, "run_times": {"this_property": ["r²SCAN single point with band energies, 4 runs (18 atoms, 144 k-points, spin-polarised): from 13 s (bands at 31 k-points) to 33 s (bands at 320 k-points) on 16 vCPUs (AMD EPYC), summing to 92 s.", "BoltzTraP2, band interpolation and Boltzmann transport (18 atoms, 10 bands, 31 irreducible k-points): 5 s on 4 vCPUs (Intel Xeon).", "Together these used 25 vCPU-minutes."]}}